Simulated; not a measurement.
{"formula": "Sc3TaN4", "space_group": "Cmmm", "property": "electric field gradients and quadrupole couplings", "method": {"name": "r²SCAN", "program": "dft", "known_error": "In our tests on 74 crystals, 83 quadrupole couplings of various elements lay typically 10% from the measured ones, and within 25% four times in five, though small ones can be far off."}, "notes": ["The gradients are for atoms at rest. Vzz is the tensor's principal value of largest size. A coupling is the size of eQVzz/h, for the isotope's tabulated quadrupole moment Q (Stone, IAEA, INDC(NDS)-0833, 2021). A site's number counts its element's sites in the structure's order.", "Spin–orbit coupling is left out, which can move the gradients at and beside Ta. In our tests it moved some heavy elements' by next to nothing, and Bi's in Bi₂Se₃ by over half."], "caution": "Some of these results are doubtful; see the notes after them.", "structure": {"cell": {"a": 6.318, "b": 8.891, "c": 3.138}, "sites": [["Sc", "2a", 0, 0, 0], ["Sc", "4f", 0.25, 0.25, 0.5], ["Ta", "2b", 0.5, 0, 0], ["N", "4h", 0.2576, 0, 0.5], ["N", "4i", 0, 0.2563, 0]], "relaxed_in": "r²SCAN", "starting_structure": "a calculated one from the Alexandria database"}, "values": {"sites": {"Sc1": {"Vzz_1e21_V_per_m2": 0.03}, "Sc2": {"Vzz_1e21_V_per_m2": 0.19, "asymmetry": 0.57, "Vzz_axis": "towards a neighbouring N", "isotope": "45Sc", "quadrupole_coupling_size_MHz": 1.02, "highest_NQR_line_MHz": 0.212}, "Ta": {"Vzz_1e21_V_per_m2": -5.79, "asymmetry": 0.91, "isotope": "181Ta", "quadrupole_coupling_size_MHz": 444, "highest_NQR_line_MHz": 86.6}, "N1": {"Vzz_1e21_V_per_m2": -0.56, "asymmetry": 0.39, "isotope": "14N", "quadrupole_coupling_size_MHz": 0.275, "highest_NQR_line_MHz": 0.232}, "N2": {"Vzz_1e21_V_per_m2": 0.44, "asymmetry": 0.25, "isotope": "14N", "quadrupole_coupling_size_MHz": 0.217, "highest_NQR_line_MHz": 0.176}}}, "ground_state": {"method": "r²SCAN", "program": "dft", "energy_above_hull_meV_per_atom": 35, "magnetic_order": "none"}, "notes_on_the_results": {"notes": ["At Sc1, a coarser mesh of k-points changes the gradient by 39%.", "At Ta, N1 and N2, a coarser mesh of k-points may change the gradient by up to a quarter, or by 0.04 × 10²¹ V/m² where it is small.", "At Sc1 the asymmetry comes out as 0.30, with Vzz along a, and 45Sc's coupling and highest NQR line as 0.153 and 0.033 MHz. Only Vzz is given as a value, and it shows only that the gradient is near zero, since in a metal so small a one may be mostly the k-mesh's noise.", "Where the asymmetry is near 1, Vzz's sign and axis say little."]}, "run_times": {"this_property": ["r²SCAN single point with electric field gradients, 2 runs (8 atoms): 5 s (2,000 k-points) and 13 s (4,394 k-points) on 16 vCPUs (AMD EPYC)."]}}